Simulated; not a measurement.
{"property": "adsorption energy", "adsorbate": "Si2H6", "adsorbate_name": "disilane", "adsorbate_formula": "H6Si2", "surface": "bare rutile SnO₂(110)", "series": ["Adsorption of Si2H6 on bare oxides, changing the oxide", "Adsorption of Si2H6 on rutile SnO₂(110), changing how the surface is ended"], "definition": "The energy of the slab with one adsorbate, less those of the relaxed clean slab and the free adsorbate, so that a negative one means binding. It has no zero-point, thermal or spin–orbit term.", "method": "Plane-wave PAW DFT, with a dipole correction and Gaussian smearing of 0.01 eV, extrapolated to none. r²SCAN+rVV10 relaxed the slabs at a cutoff of 570 eV with the Γ point. rev-vdW-DF2, RPBE-D3, HSE06-D3 and ωB97M-V are self-consistent single points on those structures, at 510 eV (570 for ωB97M-V). D3 is the dftd3 library's, with zero damping for RPBE and Becke–Johnson damping for HSE06. The free adsorbate is in a box, at Γ. The DFT code's cutoffs are the middle of a smooth edge, and its single points have its search for lower electronic states. The slab's runs have no spin, and that with the adsorbate was tested for a magnetic state.", "slab": "The slab was cut from the bulk crystal, with 4 trilayers, of which the lowest 2 are held. Its back is bare and relaxed. Its cell has 96 O and 48 Sn, and one adsorbate on one side, which is 0.78 per nm².", "search": "The learned potential PET-MAD with D3 proposed poses from 80 starts and 48 further moves, and a second search proposed other sites for a product. DFT took a few steps in 13 trials, and went on to relax 5. The search was for the whole molecule, and didn't look for its reactions, whose products may lie much lower. Starts were put in contact, so a barrier may lie between the gas and a structure here.", "known_errors": "Against 25 measured energies of small molecules on bare MgO, TiO₂ and ZnO, r²SCAN+rVV10 passed our check. It missed them by 0.12 eV on average (20% of their mean), always binding too strongly, and changes between like cases by 0.08 eV (23%). The other methods' errors in the energies were 9% in rev-vdW-DF2, 17% in RPBE-D3, 24% in HSE06-D3 and 19% in ωB97M-V. None of those adsorbates had Si, so this case counts as unchecked. In 76 adsorptions of molecules on silicon and, less often, its oxide and nitride, mostly weak ones, the mean differences from our values corrected to CCSD(T) were 8% (0.05 eV) for r²SCAN+rVV10, 10% for rev-vdW-DF2, 12% for ωB97M-V, 15% for RPBE-D3 and 17% for HSE06-D3. In 70 random cases, two searches that were at least as thorough as this one differed by over 0.05 eV in five (by up to 1.2 eV, or about 50%), and in a sixth only one of them found a minimum with the molecule whole. So a lower structure is missed in a few per cent or more. In 25 cases, 1.3 to 2 times the area moved the energy by 0.02 eV on average (1%), and 0.19 at most. In 27 cases on nine crystalline faces, a slab half as thick again moved it by 0.01 eV on average (1%) and 0.08 at most, but on rutile TiO₂(110) the thickness moved it by up to 0.3 eV (12%).", "notes": ["Binding on this face changes with the number of layers. On the bare slab, split water is bound about 0.1 eV (6%) more weakly than with five or six."], "doubts": ["Some of these results are doubtful; see the notes after them."], "adsorption_energy_eV": {"r²SCAN+rVV10": -0.97, "rev-vdW-DF2": -0.8, "RPBE-D3": -0.65, "HSE06-D3": -1.1, "ωB97M-V": -1.01}, "agreement": "The 5 functionals agree on the sign. They span 0.45 eV, or 46% of r²SCAN+rVV10's value.", "lower_product_from_another_start": {"about": "So in r²SCAN+rVV10 the whole adsorbate is at best metastable. The barrier to this wasn't calculated and may be high, and other products may lie lower.", "mesh": "This state may have a partly filled band, so it and the clean slab also had single points with a Γ-centred 3×3 mesh. Those raise its energy in r²SCAN+rVV10 by 0.89 eV (18% of the first value), and give the values here. A rise from filling a band belongs to this coverage, and would be smaller for a more dilute adsorbate.", "binding": "It is split into 2 × SiH3 (bonded to the surface's O). Within the adsorbate 1 Si–Si bond opened.", "energy_from_the_same_zero_eV": {"r²SCAN+rVV10": -3.94, "rev-vdW-DF2": -4.2, "RPBE-D3": -3.67, "HSE06-D3": null, "ωB97M-V": null}, "why_null": {"HSE06-D3": "It was run only on the first mesh, which is too coarse for this state.", "ωB97M-V": "This state may have a partly filled band, which a hybrid with full exchange at long range doesn't suit."}, "the_same_on_the_first_mesh_which_is_too_coarse_eV": {"r²SCAN+rVV10": -4.83, "rev-vdW-DF2": -5.09, "RPBE-D3": -4.56, "HSE06-D3": -4.74, "ωB97M-V": null}}, "log10_of_the_desorption_rate_per_s": {"about": "Only an estimate, which takes the binding energy for the barrier. Its prefactor of 1e15 per second is assumed, and could be off by two or three powers of ten. Each 0.1 eV of error in the energy is about another, and r²SCAN+rVV10 mostly binds too strongly, so the true rate is probably higher, and may lie outside the range. A reaction may come first.", "150 °C": {"r²SCAN+rVV10": 3, "range_over_the_functionals": [2, 7]}, "300 °C": {"r²SCAN+rVV10": 6, "range_over_the_functionals": [5, 9]}}, "in_r²SCAN+rVV10": {"geometry": {"about": "A bond here is a distance within 0.4 Å of the sum of two covalent radii, or 0.3 Å with H, and a partial one within about 0.7 Å.", "binding": "Its H is near enough to the surface's Sn for a long or partial bond.", "bonds_to_the_surface": {"adsorbate H (which had bonds to 1 Si) to surface Sn (which had bonds to 5 O)": {"ang": [2.15], "bond_index_ICOBI": [0.14]}}, "height_of_its_lowest_Si_over_the_outermost_O_ang": 1.93, "its_most_changed_bonds_free_and_adsorbed_ang": {"Si–H": [[1.485, 1.514], [1.485, 1.514], [1.485, 1.475], [1.485, 1.475]], "Si–Si": [[2.335, 2.339]]}, "largest_move_in_the_slab_but_for_H_ang": {"O": 0.05}, "shortest_distance_to_its_periodic_images_ang": 7.64}, "parts_of_the_energy_eV": {"straining_the_slab": 0.06, "straining_the_adsorbate": 0.08, "joining_the_two_in_those_shapes": -1.11}, "rVV10's_term_within_the_whole_eV": -0.33, "bader_charges_e": {"warning": "Some basins in these runs were ill defined or lay off the nuclei, so these charges are less sure than usual.", "net_on_the_adsorbate's_atoms": 0.16, "at_its_closest_bonds_before_and_after": {"adsorbate H (which had bonds to 1 Si)": [-0.68, -0.68], "surface Sn (which had bonds to 5 O)": [2.53, 2.53]}}, "dipole_of_the_free_adsorbate_debye": 0.0, "shift_of_the_vacuum_level_on_adsorption_eV": -0.9, "structure": {"about": "In Å, from the slab's nearest atom, with z along the outward normal.", "cell_ang": [[11.709, 0.0, 0.0], [4.018, 10.997, 0.0], [0.0, 0.0, 34.0]], "adsorbate": ["Si -2.05 -1.83 3.47", "H -1.37 -3.13 3.58", "H -3.12 -1.66 4.47", "H -2.78 -1.81 2.14", "Si -0.59 0.00 3.47", "H 0.49 -0.17 4.47", "H -1.27 1.30 3.57", "H 0.15 -0.02 2.14"], "nearest_atoms_of_the_slab": ["Sn 0.00 0.00 0.00", "Sn -2.64 -1.83 0.00", "O -1.92 2.74 1.53", "O -0.72 -4.57 1.53", "O 2.04 -0.10 0.21", "O -4.68 -1.74 0.21", "O 0.60 1.95 0.23", "O -3.24 -3.79 0.22", "O -2.03 0.12 0.21", "O -0.61 -1.95 0.21", "O 1.88 -2.71 1.53", "O -4.52 0.88 1.53", "Sn 2.62 1.84 -0.05", "Sn -5.26 -3.67 -0.05", "Sn -3.24 1.83 0.35", "Sn 0.60 -3.66 0.35"]}}, "orbital_levels_from_the_vacuum_eV": {"about": "A thin slab's edges differ from a thick crystal's, and may be those of either face. An empty level within 1.2 eV of the vacuum is left out.", "r²SCAN+rVV10": {"clean_slab_over_the_whole_zone": {"highest_filled": -7.83, "lowest_empty": -6.4}, "free_adsorbate": {"highest_filled": -7.5}, "with_the_adsorbate_on_the_mesh": {"highest_filled": -6.96, "lowest_empty": -5.47, "shares_of_those_on_the_adsorbate": [0.0, 0.01]}}, "HSE06": {"clean_slab_over_the_whole_zone": {"highest_filled": -8.64, "lowest_empty": -6.22}, "free_adsorbate": {"highest_filled": -8.0}, "with_the_adsorbate_on_the_mesh": {"highest_filled": -7.76, "lowest_empty": -5.28, "shares_of_those_on_the_adsorbate": [0.0, 0.01]}}}, "notes_on_the_results": {"doubts": ["In the product from another start the highest filled level lies on the slab, and in HSE06 is 1.9 eV above that of the clean one, when both are counted from the vacuum on the slab's far side. That is close to the clean one's gap on the relaxations' mesh (2.4 eV), given that a transfer of charge also shifts the bands. So electrons have probably gone into the slab's conduction band. That energy may then depend more than usual on the coverage and the functional, and a self-trapped state, which could be lower, wasn't searched for."]}, "runs_below": "They are those on the slab with its adsorbate, and any that ran out of memory. The references' had like inputs, and are left out with their warnings. The first steps were stopped after six on purpose, which the DFT code can call a failure.", "run_times": ["search for poses with the learned potential PET-MAD-S 1.6.0 and D3 (152 atoms): 1,574 s on 16 vCPUs (Intel Xeon).", "r²SCAN+rVV10 first steps from several poses in the DFT code, 4 runs (152 atoms): 216 to 1,861 s each on 8 vCPUs (AMD EPYC, Intel Xeon).", "r²SCAN+rVV10 relaxation, 3 runs (152 atoms): 103 to 419 s each on 8 vCPUs (AMD EPYC, Intel Xeon).", "relaxations with a learned potential, and not DFT (152 atoms): 22 s on one shared H100.", "run in the DFT code that needed more memory, 5 runs: 103 to 952 s each on 8 vCPUs (AMD EPYC).", "r²SCAN+rVV10 single point, 4 runs (152 atoms): 85 to 235 s each on 16 vCPUs (AMD EPYC, Intel Xeon).", "rev-vdW-DF2 and RPBE single points, 2 runs (152 atoms): 71 to 85 s each on 8 vCPUs (AMD EPYC, Intel Xeon).", "HSE06 single point, 2 runs (152 atoms): 636 to 1,035 s each on 8 vCPUs (AMD EPYC, Intel Xeon).", "ωB97M-V single point, 2 runs (152 atoms): 1,168 to 3,526 s each on 16 vCPUs (Intel Xeon).", "rev-vdW-DF2 single point (152 atoms): 146 s on 16 vCPUs (AMD EPYC).", "RPBE single point (152 atoms): 256 s on 16 vCPUs (Intel Xeon)."]}